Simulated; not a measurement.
{"formula": "HfSnBi", "space_group": "P4/nmm", "property": "orbital make-up of the electronic states", "method": {"name": "r²SCAN+rVV10, with Löwdin's projections of the states", "program": "our DFT code", "known_error": "In our tests on 61 crystals, our DFT code and VASP agreed within 0.05 eV on a centre and 1 point on a share nine times in ten, but another choice of orbitals often changes a share by 10 to 60% of itself, and typically moves a centre by 0.1 eV, or by 0.3 for an early metal's d and 0.7 for a metal's p."}, "notes": ["Our DFT code projects the states on free atoms' orbitals, made orthogonal by Löwdin's method, and our own script averages over energy, so counts and shares are approximate.", "A shell's centre is the mean energy of the middle 80% of its filled states, over all its element's atoms, and its marks are the means around their 10% and 90% points. Its count includes its share of the bonds, so a formally empty shell has one too.", "Energies are from the Fermi level, and states are counted down to −17 eV. A shell may have gaps between its marks, so its centre is a mean and needn't be a level. Weight in a distant band can pull a mark far out, and the centre too.", "Densities of states are of both spins, and are converged to about 5%, except beside narrow peaks and in dips. Those at the Fermi level are averaged over about 0.1 eV, so beside a steep edge they take in its tail.", "The rest of the states lies in shells that aren't named, such as most elements' outer s, or in no orbital, as between the atoms. Most metals' empty p shells aren't projected on, so their neighbours' counts and shares take in part of that weight.", "These states are calculated without spin–orbit coupling, which would split Bi 6p, Hf 5d and Sn 5p."], "structure": {"origin_choice": 2, "cell": {"a": 4.069, "c": 8.824}, "sites": [["Hf", "2c", 0.25, 0.25, 0.2596], ["Sn", "2a", 0.75, 0.25, 0], ["Bi", "2c", 0.25, 0.25, 0.6188]], "relaxed_in": "r²SCAN+rVV10", "starting_structure": "a calculated one from the Alexandria database"}, "values": {"filled_shells": {"Hf 5d": {"electrons_per_atom": 3.1, "centre_eV": -1.95, "lower_mark_eV": null, "upper_mark_eV": -0.4}, "Sn 5s": {"electrons_per_atom": 1.3, "centre_eV": -7.68, "lower_mark_eV": -10.7, "upper_mark_eV": -3.0}, "Sn 5p": {"electrons_per_atom": 2.7, "centre_eV": null, "lower_mark_eV": null, "upper_mark_eV": -0.8}, "Bi 6s": {"electrons_per_atom": 1.7, "centre_eV": -10.81, "lower_mark_eV": -12.1, "upper_mark_eV": -7.6}, "Bi 6p": {"electrons_per_atom": 3.4, "centre_eV": -2.54, "lower_mark_eV": -5.1, "upper_mark_eV": -0.7}}, "states_at_the_fermi_level_per_eV_per_atom": 0.42, "mean_states_per_eV_per_atom_in_ranges_from_the_fermi_level": {"−1.5 to 0 eV": 0.74, "−0.3 to 0 eV": 0.5, "0 to 0.3 eV": 0.36, "0 to 1.5 eV": 0.3}, "shares_at_the_fermi_level_percent": {"Hf 5d": 49, "Bi 6p": 26, "Sn 5p": 16, "Sn 5s": 3, "Bi 6s": 2, "the rest": 5}, "states_at_the_fermi_level_per_eV_per_atom_of_its_element": {"Hf 5d": 0.62, "Sn 5s": 0.035, "Sn 5p": 0.2, "Bi 6s": 0.021, "Bi 6p": 0.32}}, "ground_state": {"method": "r²SCAN+rVV10", "program": "our DFT code", "energy_above_hull_meV_per_atom": 24, "magnetic_order": "none"}, "notes_on_the_results": {"notes": ["Part of Sn 5p lies far down, among the s bands, which pull its lower mark down to −8.4 eV, and can pull its centre too, which comes out at −3.37 eV, so neither is given as a value.", "Part of Hf 5d lies far down, among the s bands, which pull its lower mark down to −7.0 eV, so that isn't given as a value.", "Within 1.5 eV of the Fermi level the density of states, per eV and atom and averaged over about 0.1 eV, is highest (1.07) at −1.30 eV. It stays above half of that from −2.58 to −0.43 eV, which reaches beyond those 1.5 eV. Within 1.5 eV of the Fermi level it is lowest (0.17) at +1.05 eV.", "The remaining notes are on the crystal's structure and ground state.", "Spin–orbit coupling takes the ground state's density of states at the Fermi level from 0.42 to 0.30 per eV per atom."]}, "run_times": {"this_property": ["Our DFT code, r²SCAN+rVV10 single point with density of states (6 atoms, 324 k-points, 2,048-point k-mesh for the density of states): 17 s on 16 vCPUs (AMD EPYC)."]}}